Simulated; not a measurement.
{"formula": "Fr2NaYF6", "space_group": "Fm-3m", "property": "spin–orbit splittings at the band edges", "method": {"name": "r²SCAN with spin–orbit coupling", "program": "dft", "known_error": "In our tests on 11 semiconductors with no atom heavier than tellurium, r²SCAN's split-off energies were typically 5% under the measured ones (in Carrier and Wei, arXiv:cond-mat/0403409), while its gaps are usually too narrow, and its spin splittings have had only one test against measurement (Sakano et al., arXiv:1205.3005)."}, "notes": ["The bands, and so the gap, were made self-consistent with spin–orbit coupling, with no atom moved.", "The crystal has an inversion, which with time reversal keeps every level twofold, so no band's spins are split.", "The remaining notes are on the crystal's structure and ground state.", "Nearly all the compounds of Fr from which the hull is built are copies of like elements' compounds, so a missing competing phase is likelier than usual.", "The gap of a halide in r²SCAN is typically 25 to 35% too narrow, by our tests.", "With spin–orbit coupling a gap in r²SCAN is usually too narrow, so it needn't be nearer the real one than the gap without."], "values": {"r²SCAN_gap_without_the_coupling_eV": 7.5, "r²SCAN_gap_with_the_coupling_eV": 7.16, "valence_top_at": "Γ", "conduction_bottom_at": "Γ", "valence_spin_splitting_meV": 0, "valence_spin_splitting_coefficient_α_eV_Å": 0, "conduction_spin_splitting_meV": 0, "conduction_spin_splitting_coefficient_α_eV_Å": 0}, "structure": {"cell": {"a": 9.142}, "sites": [["Fr", "8c", 0.25, 0.25, 0.25], ["Na", "4a", 0, 0, 0], ["Y", "4b", 0.5, 0.5, 0.5], ["F", "24e", 0.2611, 0, 0]], "relaxed_in": "r²SCAN", "starting_structure": "a guess, made by putting other elements into another crystal's structure, with its cell estimated from like compounds, by learned potentials and a fit to DFT's volumes"}, "ground_state": {"method": "r²SCAN", "program": "dft", "energy_above_hull_meV_per_atom": 0, "magnetic_order": "none"}, "notes_on_the_results": {"notes": ["Without the coupling, neither edge is a threefold level that lies clear of the other bands, so no split-off energy is given."]}, "run_times": {"this_property": ["r²SCAN+SOC single point with band energies (10 atoms, 4×4×4 k-mesh, with a search for the band edges over many further k-points): 16 s on 16 vCPUs (AMD EPYC)."]}}